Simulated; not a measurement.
{"formula": "GeO2", "space_group": "C2/m", "property": "band gap", "method": {"name": "HSE06, without phonons or spin–orbit coupling, but for the values that name the coupling", "program": "dft", "known_error": "In our tests on crystals other than halides to which it gave 4 to 6 eV, HSE06 missed 14 measured band gaps by 0.4 eV on average, nearly always too narrow, and 28 edges of absorption by as much, either way."}, "notes": ["Coordinates of k are in the reciprocal axes of the conventional cell."], "structure": {"cell": {"a": 13.656, "b": 2.869, "c": 4.493, "beta": 92.53}, "sites": [["Ge", "2a", 0, 0, 0], ["Ge", "4i", 0.3416, 0, 0.4743], ["O", "4i", 0.0974, 0, 0.3151], ["O", "4i", 0.2265, 0, 0.7136], ["O", "4i", 0.4368, 0, 0.1829]], "relaxed_in": "r²SCAN", "starting_structure": "a calculated one from the Open Quantum Materials Database"}, "values": {"band_gap_eV": 4.28, "gap_type": "indirect", "valence_top_at": "zone-boundary point k = (1, 0, 0)", "conduction_bottom_at": "Γ", "least_direct_gap_eV": 4.37, "least_direct_gap_at": "Γ", "band_gap_with_spin_orbit_eV": 4.28}, "measured": ["Measured on GeO2 (rutile, P42/mnm): band gap 4.68 eV (10 K, optical absorption).", "Measured on GeO2 (rutile, P42/mnm): band gap 4.68 eV.", "Measured on GeO2 (rutile, P42/mnm): band gap 4.6 eV (single crystal, spectroscopic ellipsometry)."], "ground_state": {"method": "r²SCAN", "program": "dft", "energy_above_hull_meV_per_atom": 46, "band_gap_eV": 3.09, "magnetic_order": "none"}, "notes_on_the_results": {"notes": ["Spin–orbit coupling doesn't change the gap in r²SCAN on this structure, and so is taken not to change HSE06's.", "The remaining notes are on the crystal's structure and ground state.", "The crystal lies 46 meV per atom above another structure of this formula, one from the Materials Project in space group P4_2/mnm."]}, "run_times": {"this_property": ["HSE06 single point (9 atoms, 64 k-points): 7 s on 16 vCPUs (AMD EPYC).", "r²SCAN+SOC single point with band energies (9 atoms, 135 k-points, with a search for the band edges over many further k-points): 8 s on 16 vCPUs (AMD EPYC).", "Together these used 4.0 vCPU-minutes.", "Of these, the runs added for a study of the band edges with spin–orbit coupling (methods run: r²SCAN+SOC) used 2.1 vCPU-minutes.", "A calculation may also rest on runs that weren't added for it."]}}